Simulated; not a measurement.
{"formula": "Sc2SbS", "space_group": "R-3m", "property": "electric field gradients and quadrupole couplings", "method": {"name": "r²SCAN", "program": "dft", "known_error": "In our tests on 74 crystals, 83 quadrupole couplings of various elements lay typically 10% from the measured ones, and within 25% four times in five, though small ones can be far off."}, "notes": ["The gradients are for atoms at rest. Vzz is the tensor's principal value of largest size. A coupling is the size of eQVzz/h, for the isotope's tabulated quadrupole moment Q (Stone, IAEA, INDC(NDS)-0833, 2021).", "Spin–orbit coupling is left out, which can move the gradients at and beside Sb. In our tests it moved some heavy elements' by next to nothing, and Bi's in Bi₂Se₃ by over half."], "caution": "Some of these results are doubtful; see the notes after them.", "structure": {"cell": {"a": 3.886, "c": 19.546}, "sites": [["Sc", "6c", 0, 0, 0.2403], ["Sb", "3a", 0, 0, 0], ["S", "3b", 0, 0, 0.5]], "relaxed_in": "r²SCAN", "starting_structure": "a calculated one from the Alexandria database"}, "values": {"sites": {"Sc": {"Vzz_1e21_V_per_m2": 0.0}, "Sb": {"Vzz_1e21_V_per_m2": -1.86, "asymmetry": 0.0, "Vzz_axis": "along c", "isotope": "121Sb", "quadrupole_coupling_size_MHz": 24.4, "highest_NQR_line_MHz": 7.32}, "S": {"Vzz_1e21_V_per_m2": -1.74, "asymmetry": 0.0, "isotope": "33S", "quadrupole_coupling_size_MHz": 2.93, "highest_NQR_line_MHz": 1.46}}}, "ground_state": {"method": "r²SCAN", "program": "dft", "energy_above_hull_meV_per_atom": 75, "magnetic_order": "none"}, "notes_on_the_results": {"notes": ["By Löwdin's projections, Sb's p orbital along the axis of Vzz holds 1.39 electrons, and the two across it 1.33 each on average. These counts move charge from anions to cations, so they compare only between sites with like neighbours, and to about 0.03 electron. In our tests an imbalance of under 0.2 electron followed the gradient poorly.", "At Sc, Vzz is under 0.005 in size, and is counted as zero.", "At S, a coarser mesh of k-points may change the gradient by up to a quarter, or by 0.04 × 10²¹ V/m² where it is small.", "The remaining notes are on the crystal's structure and ground state.", "The crystal lies 75 meV per atom above another structure of this formula, one from OQMD in space group Pnma."]}, "run_times": {"this_property": ["r²SCAN single point with electric field gradients, 2 runs (4 atoms): 8 s (5,324 k-points) and 17 s (13,500 k-points) on 16 vCPUs (AMD EPYC).", "r²SCAN single point (4 atoms, 2,916 k-points): 20 s on 4 vCPUs (AMD EPYC).", "Together these used 8.0 vCPU-minutes."]}}